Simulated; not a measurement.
{"formula": "Cs2TlAg3Cl6", "space_group": "P4/mmm", "property": "effective masses", "method": {"name": "r²SCAN+rVV10 without spin–orbit coupling or phonons, as the bare bands' conductivity masses, averaged over each edge's carriers at 300 K", "program": "The DFT code and BoltzTraP2 26.3.1"}, "notes": ["A carrier's mass is the harmonic mean over directions.", "The distance to the next band is the least at one k-point, among the states within 0.1 eV of the edge.", "Values are capped at 50 mₑ. A heavier mass is only rough, and the interpolation's noise can make it far too light.", "The remaining notes are on the crystal's structure and ground state.", "r²SCAN+rVV10 puts Cu's and Ag's filled d levels too high, so such a compound's gap is typically 1 to 2 eV too narrow, and can close."], "caution": "Some of these results are doubtful; see the notes after them.", "structure": {"cell": {"a": 5.178, "c": 14.518}, "sites": [["Cs", "2g", 0, 0, 0.2884], ["Tl", "1a", 0, 0, 0], ["Ag", "1d", 0.5, 0.5, 0.5], ["Ag", "2h", 0.5, 0.5, 0.1059], ["Cl", "2h", 0.5, 0.5, 0.3407], ["Cl", "4i", 0, 0.5, 0.1323]], "relaxed_in": "r²SCAN+rVV10", "starting_structure": "a calculated one from the Alexandria database"}, "values": {"electron_mass_mₑ": 0.47, "electron_masses_by_direction_mₑ": {"in the ab plane": 0.4, "along c": 0.7}, "electron_density_of_states_mass_mₑ": 0.47, "effective_density_of_conduction_states_at_300_K_per_cm3": 8.1e+18, "conduction_bottom_at": "Γ", "distance_to_the_next_conduction_band_eV": 0.51, "hole_mass_mₑ": 0.7, "hole_masses_by_direction_mₑ": {"in the ab plane": 0.47, "along c": "over 50"}, "hole_density_of_states_mass_mₑ": 1.7, "effective_density_of_valence_states_at_300_K_per_cm3": 5.6e+19, "valence_top_at": "A", "distance_to_the_next_valence_band_eV": 0.01}, "ground_state": {"method": "r²SCAN+rVV10", "program": "dft", "energy_above_hull_meV_per_atom": 83, "magnetic_order": "none"}, "notes_on_the_results": {"notes": ["Holes, whose edge lies at A: 0.47 mₑ in the ab plane and over 89000 along c, with a harmonic mean of 0.70. Their density-of-states mass, with all bands and valleys, is 1.70 mₑ. At the edge's own wavevector, the next band lies 0.01 eV lower. Among the states within 0.1 eV of the edge, that vertical distance is no smaller.", "The gap of these bands, 1.05 eV, is well under HSE06's with spin–orbit coupling, 1.98, so their edges may be other states than the real ones, or have other shapes.", "The remaining notes are on the crystal's structure and ground state.", "The crystal's relaxation moved far from the starting structure."], "on_the_method": {"known_error": "These bands' gap is far from HSE06's, which our tests don't cover, and a light band's mass can then be off by a factor of two or more."}}, "run_times": {"this_property": ["r²SCAN+rVV10 single point with band energies, 2 runs (12 atoms, 32 k-points): 16 s (bands at 1 k-point) and 21 s (bands at 24 k-points) on 4 vCPUs (Intel Xeon).", "r²SCAN+rVV10 single point with band energies, 5 runs (12 atoms, 32 k-points): from 10 s (bands at 71 k-points) to 24 s (bands at 320 k-points) on 16 vCPUs (Intel Xeon), summing to 88 s.", "BoltzTraP2, band interpolation and Boltzmann transport (12 atoms, 4 bands, 251 irreducible k-points): 5 s on 4 vCPUs (Intel Xeon).", "Together these used 26 vCPU-minutes."]}}